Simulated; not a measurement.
{"formula": "BaTiV2O8", "space_group": "C2/m", "property": "Seebeck coefficient against doping and temperature", "of": {"carriers": "electrons"}, "method": {"name": "Boltzmann equation at a constant relaxation time, on r²SCAN's bands with spin–orbit coupling", "program": "The DFT code and BoltzTraP2 26.3.1", "known_error": "In our only tests with gaps over 1 eV in r²SCAN, on three oxides and TiCoSb, whose gaps reach 2.2 eV, it fell short of all 14 measured coefficients, typically by a third."}, "notes": ["BoltzTraP2 interpolated the bands from 141 k-points that symmetry leaves distinct, and misses further points near the edges by about 1 meV.", "Each mass is that of one parabolic band with as many electrons and the same conductivity or Seebeck coefficient.", "While one sign of carrier conducts, the coefficient depends on how the relaxation time changes with energy, and not on its length. The second set of values has scattering in proportion to the density of states, which in doped crystals missed measurements by more, nearly always falling short, and sometimes had the wrong sign.", "The highest power factor is sought among the dopings of 10¹⁷ to 10²¹ per cm³ that give the coefficient the carriers' own sign, and leave the Fermi level within 0.5 eV of the gap.", "Doping only moves the Fermi level in the static crystal's bands, which is crude at 10²¹ per cm³. Phonon drag and polarons are left out, and whether the crystal can be so doped or so heated isn't calculated.", "The remaining notes are on the crystal's structure and ground state.", "In our tests on thirteen oxides of pentavalent V, the gap in r²SCAN was from 13% narrower than the measured one to 30% wider, and more often wider."], "caution": "Some of these results are doubtful; see the notes after them.", "structure": {"cell": {"a": 8.729, "b": 5.576, "c": 7.579, "beta": 93.56}, "sites": [["Ba", "2a", 0, 0, 0], ["Ti", "2c", 0, 0, 0.5], ["V", "4i", 0.369, 0, 0.7093], ["O", "4i", 0.2172, 0, 0.5583], ["O", "4i", 0.3131, 0, 0.9141], ["O", "8j", 0.0224, 0.2419, 0.3158]], "relaxed_in": "r²SCAN", "starting_structure": "a guess, made by putting other elements into another crystal's structure, and relaxing or resizing it with learned potentials"}, "values": {"net_doping_per_cm3": [1e+18, 1e+19, 1e+20, 1e+21], "seebeck_coefficient_microvolt_per_K": {"300 K": [-552, -356, -172, -34], "600 K": [-635, -437, -242, -71], "900 K": [-680, -482, -286, -105]}, "seebeck_coefficient_with_scattering_by_density_of_states_microvolt_per_K": {"300 K": [-492, -297, -128, -21], "600 K": [-592, -395, -206, -35], "900 K": [-639, -441, -246, -57]}, "seebeck_coefficient_by_axis_microvolt_per_K": {"best conducting": {"300 K": [-556, -359, -175, -33], "600 K": [-636, -438, -243, -64], "900 K": [-676, -478, -281, -92]}, "second": {"300 K": [-556, -360, -175, -38], "600 K": [-641, -443, -248, -84], "900 K": [-692, -494, -298, -124]}, "third": {"300 K": [-503, -305, -114, 1], "600 K": [-568, -370, -173, -19], "900 K": [-614, -416, -220, -57]}}, "conductivity_over_relaxation_time_1e18_per_ohm_m_s": {"300 K": [0.023, 0.22, 2.2, 17], "600 K": [0.02, 0.2, 2.0, 16], "900 K": [0.017, 0.17, 1.7, 13]}, "conductivity_over_relaxation_time_by_axis_1e18_per_ohm_m_s": {"best conducting": {"300 K": [0.04, 0.4, 3.9, 32], "600 K": [0.036, 0.36, 3.5, 28], "900 K": [0.031, 0.31, 3.0, 23]}, "second": {"300 K": [0.024, 0.24, 2.3, 19], "600 K": [0.022, 0.22, 2.2, 18], "900 K": [0.019, 0.19, 1.9, 16]}, "third": {"300 K": [0.0042, 0.041, 0.32, 0.64], "600 K": [0.0023, 0.023, 0.2, 0.63], "900 K": [0.0014, 0.014, 0.13, 0.57]}}, "fermi_level_above_the_conduction_band_bottom_eV": {"300 K": [-0.1, -0.04, 0.04, 0.22], "600 K": [-0.26, -0.14, -0.01, 0.2], "900 K": [-0.44, -0.26, -0.08, 0.17]}, "conductivity_mass_in_electron_masses": {"300 K": [1.2, 1.3, 1.3, 1.6], "600 K": [1.4, 1.4, 1.4, 1.8], "900 K": [1.6, 1.6, 1.7, 2.2]}, "seebeck_mass_in_electron_masses": {"300 K": [1.6, 1.6, 1.6, 1.2], "600 K": [1.5, 1.5, 1.5, 1.2], "900 K": [1.4, 1.4, 1.4, 1.3]}, "highest_power_factor_over_relaxation_time_1e10_W_per_m_K2_s": {"300 K": 6.5, "600 K": 13, "900 K": 18}, "doping_at_that_power_factor_per_cm3": {"300 K": 1e+20, "600 K": 3e+20, "900 K": 4e+20}, "seebeck_coefficient_at_that_power_factor_microvolt_per_K": {"300 K": -145, "600 K": -165, "900 K": -175}, "gap_of_these_bands_eV": 2.77}, "ground_state": {"method": "r²SCAN", "program": "dft", "energy_above_hull_meV_per_atom": 0, "magnetic_order": "none"}, "notes_on_the_results": {"notes": ["The bands have a gap of 2.77 eV, against a gap of 2.77 eV without spin–orbit coupling.", "Within 0.3 eV of their bottom, the conduction bands have minima at Γ (one valley).", "The values without an axis are for grains of all orientations side by side. In so low a symmetry the axes are the conductivity's principal ones, which are found anew at each doping and temperature. It can conduct under 5% as well along the third as it does at best, so the coefficient there is of little use."]}, "run_times": {"this_property": ["r²SCAN+SOC single point with band energies, 2 runs (12 atoms, 48 k-points): 17 s (bands at 60 k-points) and 37 s (bands at 105 k-points) on 16 vCPUs (Intel Xeon).", "BoltzTraP2, band interpolation and Boltzmann transport (12 atoms, 12 bands, 141 irreducible k-points): 6 s on 4 vCPUs (AMD EPYC).", "BoltzTraP2, band interpolation and search for valleys (12 atoms, 12 bands, 141 irreducible k-points): 3 s on 4 vCPUs (AMD EPYC).", "Together these used 15 vCPU-minutes."]}}